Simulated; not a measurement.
{"formula": "NiMn2N2", "space_group": "C2/m", "property": "relaxed structure and formation energy", "method": {"name": "r²SCAN", "program": "our DFT code", "known_error": "On magnetic metals in our tests, it missed measured formation enthalpies by 0.08 eV per atom and volumes by 2% on average. Its competing phases and elements may have used any of our builds. Put on one zero, their energies agreed within 0.13 meV per atom in nine of ten, but about one magnetic run in fifty ended in another state."}, "notes": ["A learned potential took the relaxation's first steps, and DFT finished it. No distortion of lower symmetry was looked for, except any that an order of spins or orbitals brings, so the crystal may be unstable against one.", "The hull is built from a list of measured and predicted phases of these elements, in the same method. Most of those were relaxed by a learned potential and then loosely by DFT, which in a few left the potential's cell as it was.", "In our tests the cohesive energies of 22 transition metals missed by 0.4 eV per atom on average, and a compound carries its elements' errors in proportion.", "The states at the Fermi level are averaged over about 0.1 eV.", "A label such as Mn1 counts that element's sites, in the structure's order.", "r²SCAN can give a metal moments that are too large, or that the real one lacks, and can choose the wrong order."], "values": {"formation_energy_eV_per_atom": -0.295, "energy_above_hull_meV_per_atom": 178, "cohesive_energy_eV_per_atom": 4.43, "band_gap_eV": 0.0, "states_at_fermi_level_per_eV_per_atom": 0.5, "unenhanced_sommerfeld_coefficient_mJ_per_K2_per_mol_of_atoms": 1.18, "density_g_per_cm3": 5.96, "volume_Å3_per_atom": 10.95, "magnetic_order": "antiferromagnetic", "kind_of_order_is_decided_in_this_method": true, "net_moment_μB_per_formula_unit": 0.0, "dimensions_of_bonding": 3, "is_polar": false, "nearest_neighbours_Å": {"Ni–N": 1.84, "Mn–N": 1.92}, "neighbours": {"Ni": "3 N (1 at 1.84, 1 at 1.87 and 1 at 1.99 Å), 1 Ni at 2.44 Å and 4 Mn (1 at 2.59, 1 at 2.65 and 2 at 2.71 Å)", "Mn1": "4 N (2 at 1.94, 1 at 1.95 and 1 at 2.06 Å), 1 Ni at 2.65 Å and 8 Mn at 2.77 to 3.06 Å", "Mn2": "3 N (2 at 1.92 and 1 at 1.93 Å), 3 Ni (1 at 2.59 and 2 at 2.71 Å) and 6 Mn (2 at 2.90, 2 at 2.93 and 2 at 3.06 Å)", "N1": "2 Ni at 1.84 and 1.99 Å and 3 Mn (2 at 1.92 and 1 at 1.95 Å)", "N2": "1 Ni at 1.87 Å and 4 Mn (1 at 1.93, 2 at 1.94 and 1 at 2.06 Å)"}, "lowest_mixture_of_other_formulas": [{"formula": "MnN", "space_group": "Fm-3m", "share_of_atoms": 0.8, "formation_energy_eV_per_atom": -0.587, "structure_is_from": "the Materials Project"}, {"formula": "Ni", "share_of_atoms": 0.2}], "energy_above_that_mixture_meV_per_atom": 175}, "structure": {"cell": {"a": 11.035, "b": 3.061, "c": 7.37, "beta": 118.35}, "sites": [["Ni", "4i", 0.1254, 0, 0.0969], ["Mn", "4i", 0.1358, 0, 0.4632], ["Mn", "4i", 0.3876, 0, 0.2158], ["N", "4i", 0.0193, 0, 0.8153], ["N", "4i", 0.2794, 0, 0.3587]], "relaxed_in": "r²SCAN", "before_relaxation": {"source": "a calculated one from the Alexandria database", "space_group": "C2/m", "cell": {"a": 11.326, "b": 2.793, "c": 7.309, "beta": 118.57}, "sites": [["Ni", "4i", 0.125, 0, 0.0858], ["Mn", "4i", 0.1464, 0, 0.446], ["Mn", "4i", 0.411, 0, 0.2757], ["N", "4i", 0.0139, 0, 0.8031], ["N", "4i", 0.2768, 0, 0.3501]]}}, "repeats": [{"of": "relaxation and ground state", "report": ["VASP relaxed NiMn₂N₂ again in r²SCAN, from our DFT code's structure but with its own starting spins, with VASP's own PAW files and energies of the elements. Our DFT code's values are in brackets.", "It has space group C2/m, with a = 11.049 Å (11.035 Å), b = 3.074 Å (3.061 Å), c = 7.367 Å (7.370 Å), β = 118.43° (118.35°), and no atom shifted by more than 0.006 Å within the cell.", "Formation energy: −0.296 eV per atom (−0.295).", "Volume: 11.00 Å³ per atom (10.95).", "Gap: 0.00 eV (0.00).", "Net moment: 0.00 μB per formula unit (0.00).", "Largest site moment: 2.96 μB (2.95).", "Magnetism: antiferromagnetic, with no net moment. Spins are opposed in all of the Mn1–Mn1 pairs at 2.77 Å and in all of the Mn1–Mn2 pairs at 2.91 Å. The pairs that N bridges at over 140° are Mn–N–Mn at 3.98 Å (171°), all parallel. The moments within atomic spheres, whose radii are about 0.4 of each atom's shortest bond and so grow with it, are Mn1 ±2.96, Mn2 ±2.87, N1 ±0.10, N2 ±0.06 μB.", "This is the lowest state found from 44 collinear starts. On the structure relaxed from parallel spins, rougher runs with fewer k-points give the states these energies in meV per Mn, by the share of pairs that are opposed: this order (all of Mn1–Mn1 at 2.85 Å, all of Mn1–Mn2 at 2.89 Å, none of Mn2–Mn2 at 3.64 Å and none of Mn1–Mn2 at 3.98 Å), −187; all of Mn1–Mn1 at 2.85 Å, all of Mn1–Mn2 at 2.89 Å, all of Mn2–Mn2 at 3.64 Å and none of Mn1–Mn2 at 3.98 Å, −164; none of Mn1–Mn1 at 2.85 Å, all of Mn1–Mn2 at 2.89 Å, none of Mn2–Mn2 at 3.64 Å and all of Mn1–Mn2 at 3.98 Å, −149; parallel on Mn1 and Mn2 with Ni opposed, 0. With each relaxed and with the full k-points, this state lies 214 meV per Mn below the state whose large Mn spins are parallel. The list leaves out further states, from −128 up."], "run_times": {"this_calculation": ["The learned potential PET-OMat, finite-difference Hessian to precondition DFT's relaxation, 5 runs: from 10 s (10 atoms) to 12 s (20 atoms) on 4 vCPUs, summing to 54 s."]}}], "notes_on_the_results": {"notes": ["Through its 3 N, Ni shares edges with 1 Ni and 1 Mn, and corners with 8 Mn. Through its 4 N, Mn1 shares edges with 1 Ni and 2 Mn, and corners with 3 Ni and 7 Mn (Mn–N–Mn 97 to 170°). Through its 3 N, Mn2 shares corners with 5 Ni and 7 Mn (Mn–N–Mn 97 to 170°).", "The formation energy is relative to ferromagnetic fcc Ni, antiferromagnetic δ-Mn (lower in r²SCAN than its usual form) and N₂ molecules.", "The crystal lies 178 meV per atom above another structure of this formula, one from the Materials Project in space group I4/mmm. That structure has a formation energy of −0.473 eV per atom and 9.7 Å³ per atom, and is listed with 5 atoms in its primitive cell. On its own mesh of k-points, that structure's gap is zero in r²SCAN (a full calculation may find another magnetic order, and a gap that differs by about 1 eV)."]}, "run_times": {"relaxation_and_ground_state": ["The learned potential PET-OMat, first guess at the structure, which DFT may not use (10 atoms): 7 s on 4 vCPUs (Intel Xeon).", "Our DFT code, r²SCAN single point (10 atoms, 96 k-points, spin-polarised): 46 s on 4 vCPUs (Intel Xeon).", "Our DFT code, r²SCAN single point, 3 runs (10 atoms, spin-polarised, light settings): from 9 s (288 k-points) to 38 s (375 k-points) on 16 vCPUs, summing to 59 s.", "Our DFT code, r²SCAN relaxation, 7 runs (spin-polarised): from 10 s (10 atoms, 375 k-points, 5 steps) to 1.7 min (20 atoms, 160 k-points, 9 steps) on 16 vCPUs, summing to 5.5 min.", "Our DFT code, r²SCAN single point, 53 runs (spin-polarised): from 4 s (10 atoms, 300 k-points, light settings) to 65 s (20 atoms, 144 k-points, light settings) on 16 vCPUs, summing to 18 min.", "Our DFT code, r²SCAN single point with band energies (20 atoms, 432 k-points, bands at 277 k-points, spin-polarised): 84 s on 16 vCPUs (Intel Xeon).", "Together these used 6.8 vCPU-hours."]}}